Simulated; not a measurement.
{"formula": "EuIrGe3", "space_group": "I4mm", "property": "the elastic constants, and the bulk, shear and Young's moduli", "method": {"name": "small strains, starting from the crystal as relaxed in BEEF-vdW", "program": "VASP 6.6.1", "run_in": "BEEF-vdW", "as_run": ["VASP strained the relaxed crystal, in BEEF-vdW."], "in_general": "The cell is strained slightly along each independent direction, its atoms are relaxed, and the elastic constants are read from the stresses, in the ground state's own method and magnetic order. The moduli are Hill's means for a dense polycrystal at 0 K. They say how a perfect crystal gives at first, and nothing of when it yields or breaks. Our DFT code, VASP or ABINIT gives the forces and stresses, and our own scripts fit the constants to them. Outside our DFT code they also relax the atoms, and they correct VASP's stress for its cutoff."}, "notes": ["VASP strained the relaxed crystal, in BEEF-vdW."], "values": {"bulk_modulus_in_GPa": 84, "shear_modulus_in_GPa": 40, "Young's_modulus_in_GPa": 103}, "structure": {"cell": {"a": 4.491, "c": 10.165}, "sites": [["Eu", "2a", 0, 0, 0], ["Ir", "2a", 0, 0, 0.3479], ["Ge", "2a", 0, 0, 0.5853], ["Ge", "4b", 0, 0.5, 0.243]], "relaxed_in": "BEEF-vdW", "starting_structure": "a calculated one from the Materials Project"}, "notes_on_the_results": {"notes": ["Elastic constants in GPa (atoms relaxed under strains of about 2%, x along a and y in the plane of a and b, averaged over magnetic domains): C₁₁ = 146, C₁₂ = 41.2, C₁₃ = 60.2, C₃₃ = 143, C₄₄ = 35.5, C₆₆ = 38.4.", "A polycrystal, by Hill's mean: bulk modulus 84.1 GPa, shear modulus 39.7 GPa, Young's modulus 103 GPa, Poisson's ratio 0.30."]}, "run_times": {"this_calculation": ["The learned potential PET-OMat, finite-difference Hessian to precondition DFT's relaxation, 9 runs (10 atoms): 11 to 16 s each on 4 vCPUs (AMD EPYC), summing to 2.3 min.", "VASP, BEEF-vdW relaxation in a fixed cell for the elastic constants, 9 runs (10 atoms, 11×11×11 k-mesh, spin-polarised): from 79 min (3 steps) to 5.0 h (4 steps) on 16 vCPUs, summing to 28 h.", "Together these used 446 vCPU-hours."]}}